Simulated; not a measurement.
{"formula": "Hf5Ru6Ga", "space_group": "Immm", "property": "electric field gradients and quadrupole couplings", "method": {"name": "r²SCAN", "program": "dft", "known_error": "In our tests on 74 crystals, 83 quadrupole couplings of various elements lay typically 10% from the measured ones, and within 25% four times in five, though small ones can be far off."}, "notes": ["The gradients are for atoms at rest. Vzz is the tensor's principal value of largest size. A coupling is the size of eQVzz/h, for the isotope's tabulated quadrupole moment Q (Stone, IAEA, INDC(NDS)-0833, 2021). A site's number counts its element's sites in the structure's order.", "Spin–orbit coupling is left out, which can move the gradients at and beside Hf. In our tests it moved some heavy elements' by next to nothing, and Bi's in Bi₂Se₃ by over half."], "caution": "Some of these results are doubtful; see the notes after them.", "values": {"sites": {"Hf1": {"Vzz_1e21_V_per_m2": 8.78, "asymmetry": 0.97, "isotope": "177Hf", "quadrupole_coupling_size_MHz": 715, "highest_NQR_line_MHz": 138}, "Hf2": {"Vzz_1e21_V_per_m2": -3.61, "asymmetry": 0.61, "isotope": "177Hf", "quadrupole_coupling_size_MHz": 294, "highest_NQR_line_MHz": 60.7}, "Hf3": {"Vzz_1e21_V_per_m2": null}, "Ru1": {"Vzz_1e21_V_per_m2": 2.63, "asymmetry": 0.95, "isotope": "101Ru", "quadrupole_coupling_size_MHz": 29.3, "highest_NQR_line_MHz": 7.81}, "Ru2": {"Vzz_1e21_V_per_m2": -1.74, "asymmetry": 0.31, "isotope": "101Ru", "quadrupole_coupling_size_MHz": 19.4, "highest_NQR_line_MHz": 5.7}, "Ga": {"Vzz_1e21_V_per_m2": 0.21, "asymmetry": 0.43, "Vzz_axis": "along b", "isotope": "69Ga", "quadrupole_coupling_size_MHz": 0.867, "highest_NQR_line_MHz": 0.447}}}, "structure": {"cell": {"a": 4.51, "b": 6.405, "c": 13.537}, "sites": [["Hf", "2a", 0, 0, 0], ["Hf", "4i", 0, 0, 0.341], ["Hf", "4j", 0.5, 0, 0.1686], ["Ru", "4h", 0, 0.2528, 0.5], ["Ru", "8l", 0, 0.2496, 0.1668], ["Ga", "2d", 0.5, 0, 0.5]], "relaxed_in": "r²SCAN", "starting_structure": "a guess, made by putting other elements into another crystal's structure, and relaxing or resizing it with learned potentials"}, "ground_state": {"method": "r²SCAN", "program": "dft", "energy_above_hull_meV_per_atom": 0, "magnetic_order": "none"}, "notes_on_the_results": {"notes": ["In 10²¹ V/m², Vzz comes out as +0.6 (asymmetry 0.59) at Hf3. That isn't given as a value, since it changes much with the k-points.", "At Ga, a coarser mesh of k-points changes the gradient by 13%.", "By Löwdin's projections, Ga's p orbital along the axis of Vzz holds 0.80 electrons, and the two across it 0.80 each on average. These counts move charge from anions to cations, so they compare only between sites with like neighbours, and to about 0.03 electron. In our tests an imbalance of under 0.2 electron followed the gradient poorly.", "At Hf1, Hf2, Ru1 and Ru2, a coarser mesh of k-points may change the gradient by up to a quarter, or by 0.04 × 10²¹ V/m² where it is small.", "Where the asymmetry is near 1, Vzz's sign and axis say little."]}, "run_times": {"this_property": ["r²SCAN single point with electric field gradients, 2 runs (12 atoms): 16 s (480 k-points) and 26 s (960 k-points) on 16 vCPUs (AMD EPYC).", "r²SCAN single point (12 atoms, 480 k-points): 20 s on 16 vCPUs (AMD EPYC).", "Together these used 17 vCPU-minutes."]}}